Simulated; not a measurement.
{"material": "amorphous B₀.₇Sc₀.₃O₁.₅ on 4H-SiC", "family": "amorphous insulators on GaN and silicon carbide", "design": {"channel": "4H-SiC", "host": "B", "guest": "Sc", "share": 0.3, "nitrogen": 0}, "what": "one periodic stack of amorphous B₀.₇Sc₀.₃O₁.₅ and 4H-SiC(0001), with two interfaces", "formula": "Sc14B32C120H24O81Si120", "method": "Quenched from the melt with the learned potential PET-MAD, and partly relaxed in r²SCAN with the channel's inner planes held. The barriers use this stack's line-up, HSE06 edges for the channel, and dielectric-dependent PBE0 edges for the vibrating glass. The channel is two mirrored halves, whose backs are capped with hydrogen and face each other across a gap.", "check_against_measurements": {"summary": "Barriers for holes were compared with 18 photoemission values from three groups, mostly of simple oxides on GaN. A change of insulator within one group's values was 0.63 eV off, against 1.03 eV for predicting no change, but among the metal oxides alone it was hardly better than predicting no change. Barriers for electrons failed the same check (1.6 eV off, no better than no change), and oxynitrides, the interface's own dipole and the other properties are unchecked.", "properties": {"barrier for holes": {"bar": "missed, with an error in a change of 0.63 eV, where 0.5 was allowed and predicting no change gives 1.03", "least_change_taken_as_resolved": "0.65 eV"}}, "failed": {"barrier for electrons": "an error in a change of 1.63 eV, against a bar of 0.50 and 1.60 for predicting no change"}}, "known_limit": "Against 12 measured cases on GaN and SiC, ten of this method's conduction edges were within about 0.8 eV, as often high as low. MgO's was about 3 eV too low, and that of an oxide of Al and Ti 1.5 eV too high. So a change in the barrier for electrons between insulators was no better than predicting none.", "caveats": ["By our own rule, a cell is partly crystallised if its cations' strongest Bragg peak is over half a perfect crystal's. Glassy ones have 0.15 to 0.4 of it, and some lie between.", "The hybrid's gaps of these glasses can miss those of real films by about 2 eV either way. Silica's is 9.9 eV against a measured 8.9 (Afanas'ev and Stesmans, 2000), and MgO's barriers on GaN are 2.3 eV for holes and 0.1 for electrons, against a measured 1.2 and 2.8 (Supardan and colleagues, 2019)."], "quench_ps": 13.8, "partly_crystallised": false, "strongest_bragg_peak_of_the_cations": 0.171, "barriers_ev": {"electrons": 2.141, "holes": 2.955}, "r2scan_gap_at_one_k_point_ev": 2.949, "largest_force_left_ev_angstrom": 0.09, "structure_from_learned_potential": {"lattice_angstrom": [[9.228, 5.328, 0.0], [-9.228, 5.328, 0.0], [0.0, 0.0, 46.553]], "sites_fractional": [["Si", 0.9967, 0.5018, 0.5884], ["Si", 0.1648, 0.8345, 0.5883], ["Si", 0.0025, 0.0036, 0.5907], ["Si", 0.1663, 0.3342, 0.5906], ["Si", 0.3299, 0.6655, 0.5881], ["Si", 0.3329, 0.1677, 0.5884], ["Si", 0.5024, 0.5034, 0.5882], ["Si", 0.6609, 0.8261, 0.5876], ["Si", 0.4967, 0.0023, 0.5893], ["Si", 0.6671, 0.3388, 0.5886], ["Si", 0.8334, 0.6679, 0.5888], ["Si", 0.8281, 0.1635, 0.5894], ["C", 0.1648, 0.6672, 0.575], ["C", 0.3318, 0.0007, 0.575], ["C", 0.1667, 0.1696, 0.5756], ["C", 0.332, 0.4995, 0.5757], ["C", 0.4975, 0.8347, 0.5755], ["C", 0.4991, 0.3353, 0.5752], ["C", 0.6671, 0.6663, 0.574], ["C", 0.8306, 0.9974, 0.5768], ["C", 0.6646, 0.1681, 0.5759], ["C", 0.8328, 0.5016, 0.5744], ["C", 0.9996, 0.8362, 0.5756], ["C", 0.9979, 0.332, 0.5767], ["Si", 0.1662, 0.6668, 0.5345], ["Si", 0.333, 0.0, 0.5346], ["Si", 0.1666, 0.1674, 0.535], ["Si", 0.3328, 0.4993, 0.5348], ["Si", 0.4994, 0.8337, 0.5347], ["Si", 0.4998, 0.3339, 0.5347], ["Si", 0.6669, 0.6665, 0.5341], ["Si", 0.8331, 0.9994, 0.5352], ["Si", 0.6664, 0.1669, 0.5349], ["Si", 0.8332, 0.5003, 0.5344], ["Si", 0.9999, 0.8341, 0.535], ["Si", 0.9996, 0.3328, 0.5352], ["C", 0.1667, 0.5, 0.5212], ["C", 0.3333, 0.8333, 0.5212], ["C", 0.1667, 1.0, 0.5212], ["C", 0.3333, 0.3333, 0.5212], ["C", 0.5, 0.6667, 0.5212], ["C", 0.5, 0.1667, 0.5212], ["C", 0.6667, 0.5, 0.5212], ["C", 0.8333, 0.8333, 0.5212], ["C", 0.6667, 1.0, 0.5212], ["C", 0.8333, 0.3333, 0.5212], ["C", 0.0, 0.6667, 0.5212], ["C", 0.0, 0.1667, 0.5212], ["Si", 0.1667, 0.5, 0.4805], ["Si", 0.3333, 0.8333, 0.4805], ["Si", 0.1667, 1.0, 0.4805], ["Si", 0.3333, 0.3333, 0.4805], ["Si", 0.5, 0.6667, 0.4805], ["Si", 0.5, 0.1667, 0.4805], ["Si", 0.6667, 0.5, 0.4805], ["Si", 0.8333, 0.8333, 0.4805], ["Si", 0.6667, 1.0, 0.4805], ["Si", 0.8333, 0.3333, 0.4805], ["Si", 0.0, 0.6667, 0.4805], ["Si", 0.0, 0.1667, 0.4805], ["C", 0.1667, 0.6667, 0.467], ["C", 0.3333, 0.0, 0.467], ["C", 0.1667, 0.1667, 0.467], ["C", 0.3333, 0.5, 0.467], ["C", 0.5, 0.8333, 0.467], ["C", 0.5, 0.3333, 0.467], ["C", 0.6667, 0.6667, 0.467], ["C", 0.8333, 0.0, 0.467], ["C", 0.6667, 0.1667, 0.467], ["C", 0.8333, 0.5, 0.467], ["C", 0.0, 0.8333, 0.467], ["C", 0.0, 0.3333, 0.467], ["Si", 0.1667, 0.6667, 0.4264], ["Si", 0.3333, 0.0, 0.4264], ["Si", 0.1667, 0.1667, 0.4264], ["Si", 0.3333, 0.5, 0.4264], ["Si", 0.5, 0.8333, 0.4264], ["Si", 0.5, 0.3333, 0.4264], ["Si", 0.6667, 0.6667, 0.4264], ["Si", 0.8333, 0.0, 0.4264], ["Si", 0.6667, 0.1667, 0.4264], ["Si", 0.8333, 0.5, 0.4264], ["Si", 0.0, 0.8333, 0.4264], ["Si", 0.0, 0.3333, 0.4264], ["C", 1.0, 0.5, 0.413], ["C", 0.1667, 0.8333, 0.413], ["C", 0.0, 0.0, 0.413], ["C", 0.1667, 0.3333, 0.413], ["C", 0.3333, 0.6667, 0.413], ["C", 0.3333, 0.1667, 0.413], ["C", 0.5, 0.5, 0.413], ["C", 0.6667, 0.8333, 0.413], ["C", 0.5, 1.0, 0.413], ["C", 0.6667, 0.3333, 0.413], ["C", 0.8333, 0.6667, 0.413], ["C", 0.8333, 0.1667, 0.413], ["Si", 1.0, 0.5, 0.3723], ["Si", 0.1667, 0.8333, 0.3723], ["Si", 0.0, 0.0, 0.3723], ["Si", 0.1667, 0.3333, 0.3723], ["Si", 0.3333, 0.6667, 0.3723], ["Si", 0.3333, 0.1667, 0.3723], ["Si", 0.5, 0.5, 0.3723], ["Si", 0.6667, 0.8333, 0.3723], ["Si", 0.5, 1.0, 0.3723], ["Si", 0.6667, 0.3333, 0.3723], ["Si", 0.8333, 0.6667, 0.3723], ["Si", 0.8333, 0.1667, 0.3723], ["C", 0.1667, 0.6667, 0.3588], ["C", 0.3333, 0.0, 0.3588], ["C", 0.1667, 0.1667, 0.3588], ["C", 0.3333, 0.5, 0.3588], ["C", 0.5, 0.8333, 0.3588], ["C", 0.5, 0.3333, 0.3588], ["C", 0.6667, 0.6667, 0.3588], ["C", 0.8333, 0.0, 0.3588], ["C", 0.6667, 0.1667, 0.3588], ["C", 0.8333, 0.5, 0.3588], ["C", 0.0, 0.8333, 0.3588], ["C", 0.0, 0.3333, 0.3588], ["H", 0.1667, 0.6667, 0.3358], ["H", 0.3333, 0.0, 0.3358], ["H", 0.1667, 0.1667, 0.3358], ["H", 0.3333, 0.5, 0.3358], ["H", 0.5, 0.8333, 0.3358], ["H", 0.5, 0.3333, 0.3358], ["H", 0.6667, 0.6667, 0.3358], ["H", 0.8333, 0.0, 0.3358], ["H", 0.6667, 0.1667, 0.3358], ["H", 0.8333, 0.5, 0.3358], ["H", 0.0, 0.8333, 0.3358], ["H", 0.0, 0.3333, 0.3358], ["Si", 0.0051, 0.5038, 0.9992], ["Si", 0.1685, 0.8374, 0.0001], ["Si", 0.0029, 0.0045, 0.0021], ["Si", 0.1584, 0.3234, 0.9992], ["Si", 0.327, 0.6629, 0.0], ["Si", 0.3355, 0.1687, 0.9986], ["Si", 0.4984, 0.5005, 0.001], ["Si", 0.6692, 0.8339, 0.0007], ["Si", 0.502, 0.0038, 0.0007], ["Si", 0.6651, 0.3272, 0.9989], ["Si", 0.8312, 0.673, 0.9986], ["Si", 0.8263, 0.1656, 0.0018], ["C", 0.1663, 0.6693, 0.0143], ["C", 0.3346, 0.0022, 0.0135], ["C", 0.1698, 0.1677, 0.0143], ["C", 0.3274, 0.495, 0.0125], ["C", 0.4987, 0.8314, 0.012], ["C", 0.5024, 0.3352, 0.0128], ["C", 0.6652, 0.6664, 0.0142], ["C", 0.8334, 0.0013, 0.0145], ["C", 0.6644, 0.1671, 0.0159], ["C", 0.8334, 0.5023, 0.0102], ["C", 0.9994, 0.8345, 0.0132], ["C", 0.9979, 0.3334, 0.013], ["Si", 0.1666, 0.6673, 0.0543], ["Si", 0.3336, 0.0007, 0.0539], ["Si", 0.1678, 0.1672, 0.0544], ["Si", 0.3316, 0.4985, 0.0537], ["Si", 0.4996, 0.833, 0.0536], ["Si", 0.5006, 0.3333, 0.0536], ["Si", 0.6667, 0.6665, 0.0544], ["Si", 0.8331, 0.0003, 0.0546], ["Si", 0.6661, 0.167, 0.055], ["Si", 0.8332, 0.5005, 0.0529], ["Si", 0.9998, 0.8332, 0.054], ["Si", 0.9999, 0.3337, 0.0539], ["C", 0.1667, 0.5, 0.0675], ["C", 0.3333, 0.8333, 0.0675], ["C", 0.1667, 1.0, 0.0675], ["C", 0.3333, 0.3333, 0.0675], ["C", 0.5, 0.6667, 0.0675], ["C", 0.5, 0.1667, 0.0675], ["C", 0.6667, 0.5, 0.0675], ["C", 0.8333, 0.8333, 0.0675], ["C", 0.6667, 1.0, 0.0675], ["C", 0.8333, 0.3333, 0.0675], ["C", 0.0, 0.6667, 0.0675], ["C", 0.0, 0.1667, 0.0675], ["Si", 0.1667, 0.5, 0.1082], ["Si", 0.3333, 0.8333, 0.1082], ["Si", 0.1667, 1.0, 0.1082], ["Si", 0.3333, 0.3333, 0.1082], ["Si", 0.5, 0.6667, 0.1082], ["Si", 0.5, 0.1667, 0.1082], ["Si", 0.6667, 0.5, 0.1082], ["Si", 0.8333, 0.8333, 0.1082], ["Si", 0.6667, 1.0, 0.1082], ["Si", 0.8333, 0.3333, 0.1082], ["Si", 0.0, 0.6667, 0.1082], ["Si", 0.0, 0.1667, 0.1082], ["C", 0.1667, 0.6667, 0.1217], ["C", 0.3333, 0.0, 0.1217], ["C", 0.1667, 0.1667, 0.1217], ["C", 0.3333, 0.5, 0.1217], ["C", 0.5, 0.8333, 0.1217], ["C", 0.5, 0.3333, 0.1217], ["C", 0.6667, 0.6667, 0.1217], ["C", 0.8333, 0.0, 0.1217], ["C", 0.6667, 0.1667, 0.1217], ["C", 0.8333, 0.5, 0.1217], ["C", 0.0, 0.8333, 0.1217], ["C", 0.0, 0.3333, 0.1217], ["Si", 0.1667, 0.6667, 0.1623], ["Si", 0.3333, 0.0, 0.1623], ["Si", 0.1667, 0.1667, 0.1623], ["Si", 0.3333, 0.5, 0.1623], ["Si", 0.5, 0.8333, 0.1623], ["Si", 0.5, 0.3333, 0.1623], ["Si", 0.6667, 0.6667, 0.1623], ["Si", 0.8333, 0.0, 0.1623], ["Si", 0.6667, 0.1667, 0.1623], ["Si", 0.8333, 0.5, 0.1623], ["Si", 0.0, 0.8333, 0.1623], ["Si", 0.0, 0.3333, 0.1623], ["C", 1.0, 0.5, 0.1757], ["C", 0.1667, 0.8333, 0.1757], ["C", 0.0, 0.0, 0.1757], ["C", 0.1667, 0.3333, 0.1757], ["C", 0.3333, 0.6667, 0.1757], ["C", 0.3333, 0.1667, 0.1757], ["C", 0.5, 0.5, 0.1757], ["C", 0.6667, 0.8333, 0.1757], ["C", 0.5, 1.0, 0.1757], ["C", 0.6667, 0.3333, 0.1757], ["C", 0.8333, 0.6667, 0.1757], ["C", 0.8333, 0.1667, 0.1757], ["Si", 1.0, 0.5, 0.2163], ["Si", 0.1667, 0.8333, 0.2163], ["Si", 0.0, 0.0, 0.2163], ["Si", 0.1667, 0.3333, 0.2163], ["Si", 0.3333, 0.6667, 0.2163], ["Si", 0.3333, 0.1667, 0.2163], ["Si", 0.5, 0.5, 0.2163], ["Si", 0.6667, 0.8333, 0.2163], ["Si", 0.5, 1.0, 0.2163], ["Si", 0.6667, 0.3333, 0.2163], ["Si", 0.8333, 0.6667, 0.2163], ["Si", 0.8333, 0.1667, 0.2163], ["C", 0.1667, 0.6667, 0.2299], ["C", 0.3333, 0.0, 0.2299], ["C", 0.1667, 0.1667, 0.2299], ["C", 0.3333, 0.5, 0.2299], ["C", 0.5, 0.8333, 0.2299], ["C", 0.5, 0.3333, 0.2299], ["C", 0.6667, 0.6667, 0.2299], ["C", 0.8333, 0.0, 0.2299], ["C", 0.6667, 0.1667, 0.2299], ["C", 0.8333, 0.5, 0.2299], ["C", 0.0, 0.8333, 0.2299], ["C", 0.0, 0.3333, 0.2299], ["H", 0.1667, 0.6667, 0.2529], ["H", 0.3333, 0.0, 0.2529], ["H", 0.1667, 0.1667, 0.2529], ["H", 0.3333, 0.5, 0.2529], ["H", 0.5, 0.8333, 0.2529], ["H", 0.5, 0.3333, 0.2529], ["H", 0.6667, 0.6667, 0.2529], ["H", 0.8333, 0.0, 0.2529], ["H", 0.6667, 0.1667, 0.2529], ["H", 0.8333, 0.5, 0.2529], ["H", 0.0, 0.8333, 0.2529], ["H", 0.0, 0.3333, 0.2529], ["B", 0.888, 0.721, 0.8456], ["O", 0.9897, 0.6904, 0.8524], ["O", 0.4653, 0.4564, 0.7138], ["B", 0.6789, 0.8269, 0.8064], ["O", 0.9216, 0.1784, 0.8081], ["O", 0.1768, 0.9454, 0.668], ["O", 0.0605, 0.1488, 0.687], ["O", 0.4898, 0.0042, 0.6248], ["O", 0.8463, 0.8038, 0.8598], ["Sc", 0.4738, 0.8306, 0.649], ["O", 0.2954, 0.961, 0.9221], ["O", 0.2754, 0.0206, 0.7156], ["Sc", 0.4209, 0.4035, 0.7605], ["B", 0.4374, 0.1067, 0.7112], ["Sc", 0.1788, 0.1693, 0.6503], ["B", 0.6666, 0.372, 0.7837], ["O", 0.0376, 0.5232, 0.9643], ["O", 0.996, 0.5088, 0.6235], ["O", 0.4812, 0.0722, 0.6853], ["B", 0.5018, 0.5172, 0.8985], ["B", 0.106, 0.1911, 0.755], ["Sc", 0.8406, 0.5299, 0.6516], ["Sc", 0.161, 0.9644, 0.755], ["O", 0.1683, 0.3484, 0.8091], ["O", 0.6642, 0.0988, 0.8129], ["O", 0.6231, 0.8065, 0.8327], ["Sc", 0.5114, 0.2001, 0.6511], ["O", 0.0743, 0.3011, 0.7507], ["O", 0.1652, 0.8383, 0.6233], ["O", 0.66, 0.2888, 0.9642], ["O", 0.7246, 0.392, 0.8645], ["O", 0.5419, 0.5416, 0.8713], ["O", 0.9767, 0.4626, 0.6767], ["B", 0.0364, 0.148, 0.9524], ["O", 0.7406, 0.3506, 0.8057], ["O", 0.8806, 0.2085, 0.6736], ["O", 0.8703, 0.6619, 0.6838], ["Sc", 0.4441, 0.1568, 0.9303], ["O", 0.4818, 0.2542, 0.7169], ["B", 0.7814, 0.1067, 0.6519], ["O", 0.4135, 0.3975, 0.8065], ["O", 0.3436, 0.1792, 0.9643], ["O", 0.0209, 0.0265, 0.6251], ["O", 0.1711, 0.8466, 0.9656], ["O", 0.7429, 0.9952, 0.9006], ["O", 0.3922, 0.2861, 0.6728], ["O", 0.5153, 0.1914, 0.829], ["B", 0.2184, 0.8417, 0.9376], ["O", 0.2523, 0.5662, 0.6892], ["Sc", 0.4743, 0.3306, 0.8494], ["B", 0.4444, 0.3344, 0.7], ["B", 0.1809, 0.8382, 0.6518], ["O", 0.6881, 0.1581, 0.8763], ["O", 0.3256, 0.6606, 0.6234], ["O", 0.5067, 0.0649, 0.7357], ["O", 0.4457, 0.4008, 0.9184], ["O", 0.1813, 0.7026, 0.9288], ["B", 0.1689, 0.4524, 0.7506], ["O", 0.0346, 0.8723, 0.7118], ["O", 0.1235, 0.2838, 0.9641], ["O", 0.2983, 0.6462, 0.9651], ["Sc", 0.6006, 0.9827, 0.708], ["B", 0.2825, 0.3427, 0.8213], ["O", 0.1053, 0.5365, 0.7527], ["O", 0.5361, 0.6686, 0.6652], ["B", 0.6404, 0.2605, 0.8767], ["O", 0.2458, 0.2174, 0.7561], ["O", 0.8322, 0.0578, 0.7146], ["B", 0.7864, 0.8007, 0.9517], ["Sc", 0.1522, 0.5074, 0.6503], ["B", 0.6991, 0.1019, 0.9013], ["B", 0.8929, 0.7477, 0.7063], ["O", 0.498, 0.5157, 0.966], ["O", 0.7259, 0.3154, 0.6732], ["O", 0.528, 0.0305, 0.966], ["O", 0.6931, 0.8346, 0.9658], ["O", 0.6709, 0.5023, 0.7788], ["O", 0.5736, 0.2598, 0.7678], ["Sc", 0.7916, 0.8953, 0.7461], ["B", 0.1695, 0.6196, 0.952], ["O", 0.8162, 0.1525, 0.6248], ["O", 0.0054, 0.3937, 0.8361], ["O", 0.5097, 0.2315, 0.8878], ["O", 0.3388, 0.1683, 0.6235], ["O", 0.1689, 0.3401, 0.6268], ["Sc", 0.4557, 0.6363, 0.708], ["B", 0.1346, 0.674, 0.7439], ["O", 0.798, 0.6265, 0.8214], ["O", 0.2094, 0.7377, 0.6642], ["O", 0.6903, 0.724, 0.7893], ["O", 0.5309, 0.6315, 0.918], ["B", 0.2614, 0.7063, 0.6934], ["O", 0.0996, 0.7566, 0.7604], ["B", 0.722, 0.6197, 0.7974], ["O", 0.9658, 0.1257, 0.9263], ["B", 0.1626, 0.9396, 0.6977], ["O", 0.8254, 0.7063, 0.9636], ["O", 0.517, 0.5256, 0.6236], ["O", 0.7982, 0.7376, 0.7268], ["B", 0.0318, 0.3098, 0.8189], ["O", 0.6597, 0.1468, 0.9253], ["O", 0.5903, 0.8214, 0.7317], ["B", 0.6328, 0.2053, 0.8173], ["B", 0.6702, 0.1545, 0.9564], ["Sc", 0.8938, 0.489, 0.8386], ["O", 0.0065, 0.0442, 0.7579], ["O", 0.0051, 0.0236, 0.9671], ["B", 0.8503, 0.9963, 0.9183], ["O", 0.7407, 0.9549, 0.7909], ["O", 0.7969, 0.1577, 0.9673], ["O", 0.4206, 0.8081, 0.6918], ["O", 0.2754, 0.2842, 0.8477], ["B", 0.4742, 0.1145, 0.7612], ["B", 0.4863, 0.5159, 0.938], ["B", 0.9348, 0.133, 0.6947], ["O", 0.8303, 0.6623, 0.6232], ["B", 0.7803, 0.0882, 0.8046], ["O", 0.1948, 0.727, 0.7172], ["B", 0.858, 0.3334, 0.6765], ["B", 0.5661, 0.6538, 0.6379], ["O", 0.6287, 0.7896, 0.6228], ["Sc", 0.6671, 0.7774, 0.8718], ["O", 0.3506, 0.0404, 0.7747], ["O", 0.6667, 0.3488, 0.6235], ["O", 0.8309, 0.8608, 0.9245], ["O", 0.673, 0.99, 0.664], ["O", 0.3178, 0.5128, 0.7498]]}, "structure_after_r2scan": {"lattice_angstrom": [[9.228, 5.328, 0.0], [-9.228, 5.328, 0.0], [0.0, 0.0, 46.553]], "sites_fractional": [["Si", 0.9973, 0.5001, 0.5881], ["Si", 0.1651, 0.8327, 0.5884], ["Si", 0.0028, 0.0019, 0.5905], ["Si", 0.1668, 0.3328, 0.5903], ["Si", 0.3304, 0.6645, 0.5879], ["Si", 0.3336, 0.1661, 0.5882], ["Si", 0.5027, 0.5025, 0.588], ["Si", 0.6624, 0.8254, 0.5872], ["Si", 0.4973, 0.0008, 0.589], ["Si", 0.6672, 0.337, 0.5883], ["Si", 0.8337, 0.6661, 0.5888], ["Si", 0.8285, 0.1623, 0.5892], ["C", 0.1653, 0.6662, 0.5749], ["C", 0.3319, 0.9989, 0.575], ["C", 0.1673, 0.1683, 0.5756], ["C", 0.3325, 0.4987, 0.5756], ["C", 0.4984, 0.8336, 0.5755], ["C", 0.4994, 0.3342, 0.5752], ["C", 0.6678, 0.6653, 0.5739], ["C", 0.8314, 0.9967, 0.5766], ["C", 0.6652, 0.1669, 0.5758], ["C", 0.8332, 0.5001, 0.5744], ["C", 0.0001, 0.8347, 0.5758], ["C", 0.998, 0.3305, 0.5766], ["Si", 0.1662, 0.6666, 0.5345], ["Si", 0.3329, 0.9996, 0.5346], ["Si", 0.1668, 0.1672, 0.535], ["Si", 0.3328, 0.4991, 0.5348], ["Si", 0.4994, 0.8336, 0.5346], ["Si", 0.4998, 0.3337, 0.5346], ["Si", 0.6672, 0.6663, 0.5341], ["Si", 0.8332, 0.9992, 0.5352], ["Si", 0.6664, 0.1667, 0.5349], ["Si", 0.8333, 0.5, 0.5344], ["Si", 1.0, 0.8338, 0.535], ["Si", 0.9996, 0.3325, 0.5352], ["C", 0.1667, 0.5, 0.5212], ["C", 0.3333, 0.8333, 0.5212], ["C", 0.1667, 1.0, 0.5212], ["C", 0.3333, 0.3333, 0.5212], ["C", 0.5, 0.6667, 0.5212], ["C", 0.5, 0.1667, 0.5212], ["C", 0.6667, 0.5, 0.5212], ["C", 0.8333, 0.8333, 0.5212], ["C", 0.6667, 1.0, 0.5212], ["C", 0.8333, 0.3333, 0.5212], ["C", 0.0, 0.6667, 0.5212], ["C", 0.0, 0.1667, 0.5212], ["Si", 0.1667, 0.5, 0.4805], ["Si", 0.3333, 0.8333, 0.4805], ["Si", 0.1667, 1.0, 0.4805], ["Si", 0.3333, 0.3333, 0.4805], ["Si", 0.5, 0.6667, 0.4805], ["Si", 0.5, 0.1667, 0.4805], ["Si", 0.6667, 0.5, 0.4805], ["Si", 0.8333, 0.8333, 0.4805], ["Si", 0.6667, 1.0, 0.4805], ["Si", 0.8333, 0.3333, 0.4805], ["Si", 0.0, 0.6667, 0.4805], ["Si", 0.0, 0.1667, 0.4805], ["C", 0.1667, 0.6667, 0.467], ["C", 0.3333, 0.0, 0.467], ["C", 0.1667, 0.1667, 0.467], ["C", 0.3333, 0.5, 0.467], ["C", 0.5, 0.8333, 0.467], ["C", 0.5, 0.3333, 0.467], ["C", 0.6667, 0.6667, 0.467], ["C", 0.8333, 0.0, 0.467], ["C", 0.6667, 0.1667, 0.467], ["C", 0.8333, 0.5, 0.467], ["C", 0.0, 0.8333, 0.467], ["C", 0.0, 0.3333, 0.467], ["Si", 0.1667, 0.6667, 0.4264], ["Si", 0.3333, 0.0, 0.4264], ["Si", 0.1667, 0.1667, 0.4264], ["Si", 0.3333, 0.5, 0.4264], ["Si", 0.5, 0.8333, 0.4264], ["Si", 0.5, 0.3333, 0.4264], ["Si", 0.6667, 0.6667, 0.4264], ["Si", 0.8333, 0.0, 0.4264], ["Si", 0.6667, 0.1667, 0.4264], ["Si", 0.8333, 0.5, 0.4264], ["Si", 0.0, 0.8333, 0.4264], ["Si", 0.0, 0.3333, 0.4264], ["C", 1.0, 0.5, 0.413], ["C", 0.1667, 0.8333, 0.413], ["C", 0.0, 0.0, 0.413], ["C", 0.1667, 0.3333, 0.413], ["C", 0.3333, 0.6667, 0.413], ["C", 0.3333, 0.1667, 0.413], ["C", 0.5, 0.5, 0.413], ["C", 0.6667, 0.8333, 0.413], ["C", 0.5, 1.0, 0.413], ["C", 0.6667, 0.3333, 0.413], ["C", 0.8333, 0.6667, 0.413], ["C", 0.8333, 0.1667, 0.413], ["Si", 1.0, 0.5, 0.3723], ["Si", 0.1667, 0.8333, 0.3723], ["Si", 0.0, 0.0, 0.3723], ["Si", 0.1667, 0.3333, 0.3723], ["Si", 0.3333, 0.6667, 0.3723], ["Si", 0.3333, 0.1667, 0.3723], ["Si", 0.5, 0.5, 0.3723], ["Si", 0.6667, 0.8333, 0.3723], ["Si", 0.5, 1.0, 0.3723], ["Si", 0.6667, 0.3333, 0.3723], ["Si", 0.8333, 0.6667, 0.3723], ["Si", 0.8333, 0.1667, 0.3723], ["C", 0.1667, 0.6667, 0.3588], ["C", 0.3333, 0.0, 0.3588], ["C", 0.1667, 0.1667, 0.3588], ["C", 0.3333, 0.5, 0.3588], ["C", 0.5, 0.8333, 0.3588], ["C", 0.5, 0.3333, 0.3588], ["C", 0.6667, 0.6667, 0.3588], ["C", 0.8333, 0.0, 0.3588], ["C", 0.6667, 0.1667, 0.3588], ["C", 0.8333, 0.5, 0.3588], ["C", 0.0, 0.8333, 0.3588], ["C", 0.0, 0.3333, 0.3588], ["H", 0.1667, 0.6667, 0.3358], ["H", 0.3333, 0.0, 0.3358], ["H", 0.1667, 0.1667, 0.3358], ["H", 0.3333, 0.5, 0.3358], ["H", 0.5, 0.8333, 0.3358], ["H", 0.5, 0.3333, 0.3358], ["H", 0.6667, 0.6667, 0.3358], ["H", 0.8333, 0.0, 0.3358], ["H", 0.6667, 0.1667, 0.3358], ["H", 0.8333, 0.5, 0.3358], ["H", 0.0, 0.8333, 0.3358], ["H", 0.0, 0.3333, 0.3358], ["Si", 0.0057, 0.5033, 0.9989], ["Si", 0.1697, 0.8373, 0.9999], ["Si", 0.0035, 0.0038, 0.0021], ["Si", 0.1593, 0.3229, 0.9991], ["Si", 0.3279, 0.6623, 0.9999], ["Si", 0.3364, 0.168, 0.9986], ["Si", 0.4991, 0.4997, 0.0009], ["Si", 0.6705, 0.8333, 0.0004], ["Si", 0.5022, 0.0025, 0.0007], ["Si", 0.6658, 0.3263, 0.9986], ["Si", 0.8321, 0.6715, 0.9987], ["Si", 0.8277, 0.1648, 0.0018], ["C", 0.167, 0.6691, 0.0141], ["C", 0.3353, 0.0015, 0.0134], ["C", 0.1706, 0.1671, 0.0142], ["C", 0.3286, 0.4946, 0.0122], ["C", 0.4997, 0.8308, 0.0118], ["C", 0.5032, 0.3347, 0.0125], ["C", 0.6656, 0.6654, 0.0139], ["C", 0.834, 0.0006, 0.0144], ["C", 0.6653, 0.1664, 0.0157], ["C", 0.8339, 0.5011, 0.0099], ["C", 0.0004, 0.8338, 0.013], ["C", 0.9988, 0.3332, 0.0128], ["Si", 0.1667, 0.6673, 0.0541], ["Si", 0.3337, 0.0005, 0.0539], ["Si", 0.168, 0.1671, 0.0543], ["Si", 0.3316, 0.4982, 0.0537], ["Si", 0.4998, 0.8327, 0.0535], ["Si", 0.5008, 0.3332, 0.0536], ["Si", 0.6667, 0.6663, 0.0542], ["Si", 0.8331, 0.0001, 0.0545], ["Si", 0.6661, 0.1668, 0.0549], ["Si", 0.8332, 0.5001, 0.0529], ["Si", 0.0, 0.8331, 0.0539], ["Si", 0.0, 0.3336, 0.0538], ["C", 0.1667, 0.5, 0.0675], ["C", 0.3333, 0.8333, 0.0675], ["C", 0.1667, 1.0, 0.0675], ["C", 0.3333, 0.3333, 0.0675], ["C", 0.5, 0.6667, 0.0675], ["C", 0.5, 0.1667, 0.0675], ["C", 0.6667, 0.5, 0.0675], ["C", 0.8333, 0.8333, 0.0675], ["C", 0.6667, 1.0, 0.0675], ["C", 0.8333, 0.3333, 0.0675], ["C", 0.0, 0.6667, 0.0675], ["C", 0.0, 0.1667, 0.0675], ["Si", 0.1667, 0.5, 0.1082], ["Si", 0.3333, 0.8333, 0.1082], ["Si", 0.1667, 1.0, 0.1082], ["Si", 0.3333, 0.3333, 0.1082], ["Si", 0.5, 0.6667, 0.1082], ["Si", 0.5, 0.1667, 0.1082], ["Si", 0.6667, 0.5, 0.1082], ["Si", 0.8333, 0.8333, 0.1082], ["Si", 0.6667, 1.0, 0.1082], ["Si", 0.8333, 0.3333, 0.1082], ["Si", 0.0, 0.6667, 0.1082], ["Si", 0.0, 0.1667, 0.1082], ["C", 0.1667, 0.6667, 0.1217], ["C", 0.3333, 0.0, 0.1217], ["C", 0.1667, 0.1667, 0.1217], ["C", 0.3333, 0.5, 0.1217], ["C", 0.5, 0.8333, 0.1217], ["C", 0.5, 0.3333, 0.1217], ["C", 0.6667, 0.6667, 0.1217], ["C", 0.8333, 0.0, 0.1217], ["C", 0.6667, 0.1667, 0.1217], ["C", 0.8333, 0.5, 0.1217], ["C", 0.0, 0.8333, 0.1217], ["C", 0.0, 0.3333, 0.1217], ["Si", 0.1667, 0.6667, 0.1623], ["Si", 0.3333, 0.0, 0.1623], ["Si", 0.1667, 0.1667, 0.1623], ["Si", 0.3333, 0.5, 0.1623], ["Si", 0.5, 0.8333, 0.1623], ["Si", 0.5, 0.3333, 0.1623], ["Si", 0.6667, 0.6667, 0.1623], ["Si", 0.8333, 0.0, 0.1623], ["Si", 0.6667, 0.1667, 0.1623], ["Si", 0.8333, 0.5, 0.1623], ["Si", 0.0, 0.8333, 0.1623], ["Si", 0.0, 0.3333, 0.1623], ["C", 1.0, 0.5, 0.1757], ["C", 0.1667, 0.8333, 0.1757], ["C", 0.0, 0.0, 0.1757], ["C", 0.1667, 0.3333, 0.1757], ["C", 0.3333, 0.6667, 0.1757], ["C", 0.3333, 0.1667, 0.1757], ["C", 0.5, 0.5, 0.1757], ["C", 0.6667, 0.8333, 0.1757], ["C", 0.5, 1.0, 0.1757], ["C", 0.6667, 0.3333, 0.1757], ["C", 0.8333, 0.6667, 0.1757], ["C", 0.8333, 0.1667, 0.1757], ["Si", 1.0, 0.5, 0.2163], ["Si", 0.1667, 0.8333, 0.2163], ["Si", 0.0, 0.0, 0.2163], ["Si", 0.1667, 0.3333, 0.2163], ["Si", 0.3333, 0.6667, 0.2163], ["Si", 0.3333, 0.1667, 0.2163], ["Si", 0.5, 0.5, 0.2163], ["Si", 0.6667, 0.8333, 0.2163], ["Si", 0.5, 1.0, 0.2163], ["Si", 0.6667, 0.3333, 0.2163], ["Si", 0.8333, 0.6667, 0.2163], ["Si", 0.8333, 0.1667, 0.2163], ["C", 0.1667, 0.6667, 0.2299], ["C", 0.3333, 0.0, 0.2299], ["C", 0.1667, 0.1667, 0.2299], ["C", 0.3333, 0.5, 0.2299], ["C", 0.5, 0.8333, 0.2299], ["C", 0.5, 0.3333, 0.2299], ["C", 0.6667, 0.6667, 0.2299], ["C", 0.8333, 0.0, 0.2299], ["C", 0.6667, 0.1667, 0.2299], ["C", 0.8333, 0.5, 0.2299], ["C", 0.0, 0.8333, 0.2299], ["C", 0.0, 0.3333, 0.2299], ["H", 0.1667, 0.6667, 0.2529], ["H", 0.3333, 0.0, 0.2529], ["H", 0.1667, 0.1667, 0.2529], ["H", 0.3333, 0.5, 0.2529], ["H", 0.5, 0.8333, 0.2529], ["H", 0.5, 0.3333, 0.2529], ["H", 0.6667, 0.6667, 0.2529], ["H", 0.8333, 0.0, 0.2529], ["H", 0.6667, 0.1667, 0.2529], ["H", 0.8333, 0.5, 0.2529], ["H", 0.0, 0.8333, 0.2529], ["H", 0.0, 0.3333, 0.2529], ["B", 0.8959, 0.711, 0.8435], ["O", 0.0052, 0.6876, 0.8474], ["O", 0.4846, 0.4606, 0.7118], ["B", 0.6843, 0.813, 0.8065], ["O", 0.9493, 0.1587, 0.8091], ["O", 0.1825, 0.9437, 0.6682], ["O", 0.0639, 0.1399, 0.6872], ["O", 0.4919, 0.0019, 0.6247], ["O", 0.8522, 0.7869, 0.8594], ["Sc", 0.4801, 0.8289, 0.6484], ["O", 0.3025, 0.9634, 0.9218], ["O", 0.2787, 0.0107, 0.7163], ["Sc", 0.4305, 0.3824, 0.7575], ["B", 0.4398, 0.1035, 0.712], ["Sc", 0.1797, 0.1637, 0.6496], ["B", 0.6634, 0.3585, 0.7826], ["O", 0.0381, 0.5242, 0.9639], ["O", 0.9975, 0.5054, 0.6233], ["O", 0.4867, 0.0739, 0.6862], ["B", 0.5166, 0.5058, 0.8984], ["B", 0.1124, 0.1705, 0.7551], ["Sc", 0.8414, 0.5225, 0.6506], ["Sc", 0.1576, 0.9345, 0.7552], ["O", 0.1902, 0.3461, 0.8083], ["O", 0.6977, 0.0995, 0.8144], ["O", 0.631, 0.7943, 0.8329], ["Sc", 0.5138, 0.1928, 0.6503], ["O", 0.0795, 0.2793, 0.7506], ["O", 0.166, 0.8336, 0.6235], ["O", 0.6603, 0.2857, 0.9636], ["O", 0.7427, 0.3935, 0.8608], ["O", 0.5567, 0.5287, 0.8712], ["O", 0.9809, 0.4587, 0.6768], ["B", 0.0397, 0.1466, 0.9524], ["O", 0.7464, 0.3372, 0.8023], ["O", 0.8895, 0.205, 0.6731], ["O", 0.8695, 0.6524, 0.6833], ["Sc", 0.4535, 0.1574, 0.9313], ["O", 0.4774, 0.2497, 0.7182], ["B", 0.786, 0.1047, 0.6519], ["O", 0.4327, 0.389, 0.8049], ["O", 0.3462, 0.1774, 0.9642], ["O", 0.0215, 0.024, 0.6249], ["O", 0.1754, 0.8476, 0.9652], ["O", 0.7503, 0.9918, 0.9004], ["O", 0.4006, 0.2827, 0.6723], ["O", 0.5327, 0.1765, 0.8286], ["B", 0.2235, 0.8436, 0.9374], ["O", 0.2596, 0.5622, 0.6879], ["Sc", 0.4915, 0.3191, 0.8485], ["B", 0.4527, 0.333, 0.6991], ["B", 0.182, 0.8332, 0.652], ["O", 0.7227, 0.1741, 0.8772], ["O", 0.3269, 0.6603, 0.6233], ["O", 0.5125, 0.0638, 0.7364], ["O", 0.4598, 0.3922, 0.9187], ["O", 0.1841, 0.7042, 0.9285], ["B", 0.1741, 0.4305, 0.7496], ["O", 0.0402, 0.8557, 0.7117], ["O", 0.1255, 0.2826, 0.9639], ["O", 0.2985, 0.6457, 0.9649], ["Sc", 0.6039, 0.9805, 0.7079], ["B", 0.3035, 0.3367, 0.8198], ["O", 0.1082, 0.5129, 0.7508], ["O", 0.5428, 0.6701, 0.665], ["B", 0.6677, 0.269, 0.8763], ["O", 0.2516, 0.1978, 0.7571], ["O", 0.8357, 0.0542, 0.7146], ["B", 0.7897, 0.7985, 0.9517], ["Sc", 0.1546, 0.5044, 0.6496], ["B", 0.7134, 0.1031, 0.9016], ["B", 0.8953, 0.7365, 0.706], ["O", 0.499, 0.5135, 0.9656], ["O", 0.7306, 0.3066, 0.6726], ["O", 0.5284, 0.0288, 0.9658], ["O", 0.697, 0.8342, 0.9654], ["O", 0.6803, 0.493, 0.7763], ["O", 0.5509, 0.2458, 0.7699], ["Sc", 0.7949, 0.8879, 0.7452], ["B", 0.1704, 0.6206, 0.952], ["O", 0.8157, 0.1498, 0.6247], ["O", 0.015, 0.3844, 0.8319], ["O", 0.5364, 0.2374, 0.8874], ["O", 0.3397, 0.1648, 0.6233], ["O", 0.1698, 0.3375, 0.6265], ["Sc", 0.4601, 0.6326, 0.7075], ["B", 0.1349, 0.6506, 0.7435], ["O", 0.8023, 0.6164, 0.8192], ["O", 0.2054, 0.7309, 0.6649], ["O", 0.6839, 0.7066, 0.7885], ["O", 0.5403, 0.6219, 0.9169], ["B", 0.2663, 0.7007, 0.693], ["O", 0.0908, 0.7254, 0.7604], ["B", 0.7226, 0.6066, 0.7957], ["O", 0.9723, 0.1235, 0.9258], ["B", 0.1676, 0.9332, 0.6977], ["O", 0.8267, 0.7028, 0.9635], ["O", 0.518, 0.5246, 0.6234], ["O", 0.8021, 0.7305, 0.7265], ["B", 0.0518, 0.2997, 0.8176], ["O", 0.6621, 0.1379, 0.9252], ["O", 0.5935, 0.8177, 0.731], ["B", 0.6523, 0.1966, 0.8168], ["B", 0.6717, 0.1499, 0.9563], ["Sc", 0.9091, 0.4849, 0.834], ["O", 0.0116, 0.0235, 0.7571], ["O", 0.0067, 0.0218, 0.967], ["B", 0.8572, 0.9931, 0.9181], ["O", 0.7563, 0.9436, 0.7917], ["O", 0.7985, 0.1551, 0.9672], ["O", 0.4241, 0.806, 0.6909], ["O", 0.2944, 0.2773, 0.8463], ["B", 0.468, 0.0969, 0.7623], ["B", 0.4942, 0.5091, 0.9377], ["B", 0.9392, 0.1276, 0.6946], ["O", 0.83, 0.6576, 0.6232], ["B", 0.8061, 0.0779, 0.8059], ["O", 0.205, 0.717, 0.7182], ["B", 0.864, 0.3289, 0.6764], ["B", 0.5705, 0.6532, 0.6377], ["O", 0.6316, 0.789, 0.6225], ["Sc", 0.6752, 0.7641, 0.8721], ["O", 0.3464, 0.0078, 0.7751], ["O", 0.6671, 0.3451, 0.6234], ["O", 0.836, 0.8571, 0.9243], ["O", 0.6765, 0.9893, 0.6641], ["O", 0.3218, 0.4905, 0.7478]]}, "definitions": "The barrier for holes is the channel's valence edge less the insulator's, and that for electrons is the insulator's conduction edge less the channel's. By our own rule, the glass's valence edge passes over one filled level for every 20 anions, which in oxides usually puts it 0.2 to 0.7 eV under the highest, and with nitrogen can put it further. Its conduction edge passes over up to as many empty levels that are spread over fewer than ten atoms.", "run_times": ["r²SCAN and HSE06 on the channel's crystal (8 atoms): 8 s on 16 vCPUs (Intel Xeon).", "melt, quench and vibrations of the glass with PET-MAD, 6 runs (125 atoms): 2,438 to 2,941 s each on 4 vCPUs (AMD EPYC).", "r²SCAN relaxation of the glass in the DFT code, 6 runs (125 atoms): 363 to 1,267 s each on 16 vCPUs (AMD EPYC, Intel Xeon).", "levels of the glass in the DFT code, once with HSE06 and twice with dielectric-dependent PBE0, 6 runs (125 atoms): 294 to 540 s each on 16 vCPUs (AMD EPYC).", "melt and quench of the insulator on the channel with PET-MAD, 10 runs (295 atoms): 1,328 to 2,166 s each on 16 vCPUs (AMD EPYC).", "r²SCAN relaxation of the stack in the DFT code, 10 runs (391 atoms): 199 to 843 s each on 16 vCPUs (Intel Xeon)."]}